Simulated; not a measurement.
{"formula": "Ca3Hf2ZrN6", "space_group": "C2/m", "property": "spin–orbit splittings at the band edges", "method": {"name": "r²SCAN with spin–orbit coupling", "program": "dft", "known_error": "In our tests on 11 semiconductors with no atom heavier than tellurium, r²SCAN's split-off energies were typically 5% under the measured ones (in Carrier and Wei, arXiv:cond-mat/0403409), while its gaps are usually too narrow, and its spin splittings have had only one test against measurement (Sakano et al., arXiv:1205.3005)."}, "notes": ["The bands, and so the gap, were made self-consistent with spin–orbit coupling, with no atom moved.", "The crystal has an inversion, which with time reversal keeps every level twofold, so no band's spins are split.", "Coordinates of k are in the reciprocal axes of the conventional cell."], "structure": {"cell": {"a": 5.697, "b": 9.867, "c": 5.901, "beta": 108.77}, "sites": [["Ca", "2a", 0, 0, 0], ["Ca", "4g", 0, 0.3333, 0], ["Hf", "4h", 0, 0.1667, 0.5], ["Zr", "2d", 0, 0.5, 0.5], ["N", "4i", 0.2357, 0, 0.7136], ["N", "8j", 0.2389, 0.3322, 0.7136]], "relaxed_in": "r²SCAN", "starting_structure": "a calculated one from the Alexandria database"}, "values": {"r²SCAN_gap_without_the_coupling_eV": 0.85, "r²SCAN_gap_with_the_coupling_eV": 0.82, "valence_top_at": "Γ", "conduction_bottom_at": "zone-boundary point k = (0.5, 0.5, −0.5)", "valence_spin_splitting_meV": 0, "valence_spin_splitting_coefficient_α_eV_Å": 0, "conduction_spin_splitting_meV": 0, "conduction_spin_splitting_coefficient_α_eV_Å": 0}, "ground_state": {"method": "r²SCAN", "program": "dft", "energy_above_hull_meV_per_atom": 1, "magnetic_order": "none"}, "notes_on_the_results": {"notes": ["Without the coupling, the valence edge at Γ has three levels within 257 meV. With it, the second pair of levels there lies 66 meV lower than the first, and the third 291 meV lower. The closest fit to one threefold level has a split-off energy of 98 meV. That doesn't count as a value, since unrelated levels can fit an energy so far under their spread by chance.", "Without the coupling, the conduction edge isn't a threefold level that lies clear of the other bands, so it gets no split-off energy.", "The remaining notes are on the crystal's structure and ground state.", "At its size, the gap in r²SCAN is typically 20 to 40% too narrow, by our tests, and can be under half the real one."]}, "run_times": {"this_property": ["r²SCAN+SOC single point with band energies (12 atoms, 100 k-points, with a search for the band edges over many further k-points): 24 s on 16 vCPUs (AMD EPYC)."]}}